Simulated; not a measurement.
{"material": "amorphous SiO₂/largely crystalline HfO₂ with an oxide layer of 75% In and 25% Sr", "family": "dipole layers between amorphous silica and largely crystalline hafnia", "design": {"dopant": "In", "codopant": "Sr", "share": 25}, "added_cations_1e14_per_cm2": {"In": 5.44, "Sr": 1.81}, "method": "Learned potentials made this structure. NEP89 quenched the two films, and PET-MAD relaxed them, and then, with every mass set to 25 u, melted the middle of the stack at 5000 K, held it at 3200 K for 4.5 ps, cooled it to 1400 K in 9 ps and then to 100 K, and relaxed it. r²SCAN at 500 eV (PAW, Γ point, dipole correction) then relaxed it for up to 12 steps, towards 0.12 eV/Å. Atoms tagged 0 stayed where the potentials put them, and those tagged 2 moved as one body. The undoped stacks' and crystalline oxides' values were calculated beforehand in the DFT code, with the same PAW files. A threshold shift is the vacuum step of a blank, which is the same stack with a layer of HfO₂, less this stack's.", "check_against_measurements": "This method missed its check: for six elements, differences between mean shifts were 0.32 V off, where 0.25 was allowed and predicting no change gives 0.44. That supports a large change's direction, and not its size. The other quantities are unchecked. No measured shift was compared for In. Measured with Sr alone, in other stacks: the most negative of five caps of unknown dose (Kirsch et al., Applied Physics Letters, 2008), whose shifts were 0.25 to 0.6 V in size (Sivasubramani et al., VLSI Symposium 2007).", "limits": "There is no silicon channel, gate metal or fixed charge, and the layer was put at the interface by hand. The potentials have no explicit long-range electrostatics. PET-MAD's energies favour large dipoles more than r²SCAN's do, so it probably exaggerates differences between layers. The slab's free faces can set its gap. The melt's height is fixed by an assumed volume for each oxide, which the added thickness mostly repeats.", "note": "This is one small glass. Its step scatters from glass to glass by 0.6 to 1.2 V, depending on the layer, so only the mean of many is a prediction. A state's shares are as the DFT code divides it among the atoms, and another division would give other shares.", "zero_of_the_shifts": "The blank only adds HfO₂ to HfO₂, which should shift nothing, yet its vacuum step lies 0.26 ± 0.05 V from that of the stack with no layer, for an unknown cause. So the zero of these shifts is unsure by about that much, and those from the blank were mostly more negative than the measured ones.", "threshold_shift_of_all_cells_V": {"mean": -0.549, "standard_error": 0.076, "cells": 127, "mean_from_the_stack_with_no_layer": -0.278}, "r2SCAN": {"vacuum_step_hafnia_less_silica_eV": -0.607, "slab_gap_eV": 3.022, "highest_filled_state_shares": {"O": 0.95, "Si": 0.0, "Hf": 0.04, "In": 0.01, "Sr": 0.0}, "lowest_empty_state_shares": {"O": 0.58, "Si": 0.03, "Hf": 0.03, "In": 0.34, "Sr": 0.02}, "threshold_shift_V": -1.337, "largest_force_left_eV_per_angstrom": 0.112, "dopants": {"In": {"effective_coordination_number": 4.99, "oxygen_bond_angstrom": 2.134, "share_of_its_oxygens_on_Si": 0.32, "share_of_its_oxygens_on_Hf": 0.59}, "Sr": {"effective_coordination_number": 5.52, "oxygen_bond_angstrom": 2.589, "share_of_its_oxygens_on_Si": 0.25, "share_of_its_oxygens_on_Hf": 0.67}}, "Si_O_Si_bridges": 45, "oxygens_on_one_Si": 6, "O_O_bonds": 0}, "structure_from_the_learned_potentials": {"cell_angstrom": [10.5, 10.5, 29.0], "elements": "O O O O O Si Si O Si Si Si Si O O O O O O Si O O O Si O Si Si O Si Si O O O O O O Si O O O O Si O O O O Si Si Si O O O Si Si Si O O O O O O O Si O O O Si O O Si Si O O Hf Hf O Hf Hf O Hf O O O O O Hf O O O O Hf O O Hf Hf Hf Hf Hf O Hf O O Hf Hf O O O O O O O O Hf O O Hf O Hf O O O O O Hf O O Hf O O O O O Hf O O O O Hf O Hf O O O Hf O O O In In O In Sr In Sr O In O O O O In O O O", "tags": "1110001010101101001111000100110001011100111010110101001111011100011100002121211222111211111221211111222121112222222222212111111221222111211212221111111111111111111", "positions_angstrom": [[7.446, 1.143, 9.374], [1.094, 7.973, 9.608], [8.31, 10.356, 13.431], [3.056, 2.138, 5.348], [9.836, 2.84, 7.641], [6.588, 8.017, 8.598], [8.515, 5.294, 11.105], [6.633, 6.939, 7.393], [2.703, 8.249, 9.385], [5.746, 5.693, 6.905], [4.908, 4.347, 13.093], [9.728, 3.36, 6.086], [8.822, 10.036, 10.735], [5.726, 9.208, 15.909], [7.892, 8.933, 8.443], [2.372, 1.312, 11.781], [4.562, 0.267, 6.515], [6.863, 2.815, 7.581], [5.947, 6.746, 11.494], [0.932, 3.405, 11.719], [8.063, 3.918, 10.369], [6.279, 7.176, 9.958], [1.737, 2.535, 6.182], [1.404, 1.349, 7.258], [3.181, 6.99, 6.761], [0.382, 6.54, 9.874], [0.522, 5.616, 8.59], [4.098, 9.515, 7.382], [8.723, 0.513, 12.065], [4.615, 0.122, 11.966], [2.936, 9.624, 8.534], [5.341, 8.984, 8.271], [10.031, 4.957, 6.212], [10.28, 1.1, 12.262], [1.696, 6.51, 6.36], [0.925, 1.845, 11.339], [3.432, 8.401, 10.821], [3.357, 8.855, 13.498], [3.284, 7.019, 8.396], [5.412, 4.876, 8.267], [3.81, 1.434, 12.582], [0.554, 1.666, 9.773], [4.474, 2.922, 12.382], [1.871, 3.975, 6.95], [5.742, 2.869, 9.936], [6.883, 3.196, 5.986], [0.663, 4.868, 12.287], [2.271, 4.771, 14.884], [3.531, 8.483, 6.259], [1.314, 5.269, 13.659], [0.426, 2.668, 5.226], [4.189, 9.027, 12.147], [5.512, 3.273, 8.381], [0.095, 1.511, 8.213], [9.278, 6.402, 10.201], [3.808, 4.742, 14.238], [1.126, 5.925, 11.168], [9.494, 4.952, 12.415], [6.562, 4.777, 5.856], [6.326, 4.252, 13.87], [7.72, 1.797, 11.784], [8.382, 10.327, 9.182], [9.449, 0.382, 8.116], [4.343, 6.039, 6.181], [8.344, 2.953, 5.378], [7.256, 2.433, 10.364], [4.946, 5.522, 11.902], [5.57, 8.118, 12.258], [0.892, 5.282, 7.052], [4.426, 1.811, 6.139], [4.299, 2.592, 7.562], [5.72, 2.302, 5.291], [7.364, 1.8, 23.344], [0.359, 2.781, 19.626], [2.111, 0.656, 23.764], [0.245, 7.927, 19.645], [3.863, 1.806, 23.344], [0.37, 1.349, 17.88], [9.245, 0.145, 18.204], [2.108, 5.91, 23.772], [0.36, 3.059, 21.765], [9.111, 8.349, 23.713], [6.003, 4.311, 20.067], [0.327, 9.274, 18.083], [3.656, 2.84, 19.572], [5.615, 0.656, 23.767], [6.178, 7.108, 19.232], [8.184, 8.625, 17.712], [2.086, 4.233, 20.081], [7.315, 2.431, 19.737], [9.236, 9.543, 20.112], [0.358, 5.585, 21.957], [3.858, 7.06, 23.341], [1.992, 0.085, 18.358], [9.111, 9.717, 22.235], [7.521, 5.612, 19.545], [9.44, 7.402, 16.589], [3.547, 1.384, 18.103], [9.293, 4.292, 17.0], [8.01, 5.73, 17.586], [9.108, 5.908, 23.774], [0.36, 1.802, 23.344], [5.612, 9.721, 22.238], [5.48, 9.411, 20.112], [5.61, 5.912, 23.771], [2.101, 9.406, 20.07], [3.736, 9.284, 18.03], [3.437, 3.868, 17.843], [7.363, 0.334, 21.946], [5.61, 3.098, 23.718], [9.112, 3.094, 23.727], [2.11, 9.723, 22.235], [2.107, 8.351, 23.707], [0.36, 8.311, 21.754], [7.361, 7.057, 23.344], [0.36, 0.338, 21.949], [9.11, 4.467, 22.252], [7.37, 3.057, 21.765], [5.607, 8.352, 23.713], [3.837, 6.555, 18.247], [3.861, 8.312, 21.755], [9.831, 8.846, 15.37], [2.13, 5.503, 18.208], [1.985, 6.908, 19.83], [7.764, 3.067, 17.843], [7.376, 8.704, 19.629], [8.959, 4.197, 20.096], [7.365, 8.306, 21.757], [3.86, 5.584, 21.958], [7.276, 0.313, 18.817], [3.864, 0.338, 21.951], [5.611, 4.472, 22.249], [2.112, 3.097, 23.719], [8.847, 7.064, 19.967], [9.203, 1.613, 19.772], [5.425, 1.809, 19.731], [0.359, 7.059, 23.341], [9.753, 5.63, 15.572], [3.775, 8.015, 19.6], [9.109, 0.651, 23.765], [0.257, 6.652, 17.958], [7.362, 5.584, 21.957], [2.108, 4.47, 22.248], [3.862, 3.06, 21.762], [8.493, 0.555, 16.274], [7.4, 6.114, 11.973], [5.306, 0.235, 18.176], [3.357, 2.294, 16.208], [1.832, 3.239, 15.225], [7.701, 9.304, 15.119], [5.638, 6.819, 16.713], [8.104, 5.307, 14.228], [0.205, 0.624, 14.979], [3.675, 1.239, 14.168], [7.181, 2.162, 15.945], [1.984, 1.631, 19.894], [8.626, 3.395, 15.25], [2.286, 0.204, 16.2], [7.622, 7.129, 15.169], [3.91, 9.876, 15.205], [2.249, 5.745, 16.139], [5.35, 1.495, 16.32], [0.462, 3.988, 18.006]]}, "structure_after_r2SCAN": {"cell_angstrom": [10.5, 10.5, 29.0], "elements": "O O O O O Si Si O Si Si Si Si O O O O O O Si O O O Si O Si Si O Si Si O O O O O O Si O O O O Si O O O O Si Si Si O O O Si Si Si O O O O O O O Si O O O Si O O Si Si O O Hf Hf O Hf Hf O Hf O O O O O Hf O O O O Hf O O Hf Hf Hf Hf Hf O Hf O O Hf Hf O O O O O O O O Hf O O Hf O Hf O O O O O Hf O O Hf O O O O O Hf O O O O Hf O Hf O O O Hf O O O In In O In Sr In Sr O In O O O O In O O O", "tags": "1110001010101101001111000100110001011100111010110101001111011100011100002121211222111211111221211111222121112222222222212111111221222111211212221111111111111111111", "positions_angstrom": [[7.41, 1.112, 9.338], [1.068, 7.982, 9.582], [8.247, 10.313, 13.376], [3.056, 2.138, 5.348], [9.836, 2.84, 7.641], [6.588, 8.017, 8.598], [8.529, 5.234, 11.029], [6.633, 6.939, 7.393], [2.678, 8.235, 9.356], [5.746, 5.693, 6.905], [4.88, 4.189, 12.974], [9.728, 3.36, 6.086], [8.822, 10.034, 10.711], [5.682, 8.982, 15.817], [7.892, 8.933, 8.443], [2.335, 1.14, 11.76], [4.562, 0.267, 6.515], [6.863, 2.815, 7.581], [5.941, 6.624, 11.443], [1.029, 3.351, 11.613], [8.079, 3.879, 10.246], [6.28, 7.147, 9.934], [1.737, 2.535, 6.182], [1.404, 1.349, 7.258], [3.181, 6.99, 6.761], [0.367, 6.546, 9.867], [0.522, 5.616, 8.59], [4.098, 9.515, 7.382], [8.699, 0.505, 12.038], [4.604, -0.033, 11.855], [2.936, 9.624, 8.534], [5.341, 8.984, 8.271], [10.031, 4.957, 6.212], [10.244, 1.103, 12.248], [1.696, 6.51, 6.36], [0.929, 1.778, 11.328], [3.454, 8.273, 10.751], [3.292, 8.647, 13.362], [3.284, 7.019, 8.396], [5.412, 4.876, 8.267], [3.797, 1.257, 12.516], [0.55, 1.611, 9.763], [4.407, 2.762, 12.299], [1.871, 3.975, 6.95], [5.735, 2.855, 9.927], [6.883, 3.196, 5.986], [0.68, 4.788, 12.203], [2.272, 4.491, 14.749], [3.531, 8.483, 6.259], [1.323, 5.126, 13.587], [0.426, 2.668, 5.226], [4.189, 8.882, 12.073], [5.512, 3.273, 8.381], [0.095, 1.511, 8.213], [9.264, 6.4, 10.171], [3.814, 4.611, 14.133], [1.123, 5.909, 11.136], [9.514, 4.828, 12.3], [6.562, 4.777, 5.856], [6.305, 4.058, 13.714], [7.714, 1.796, 11.74], [8.378, 10.321, 9.169], [9.449, 0.382, 8.116], [4.343, 6.039, 6.181], [8.344, 2.953, 5.378], [7.257, 2.412, 10.317], [4.935, 5.384, 11.794], [5.565, 7.976, 12.242], [0.892, 5.282, 7.052], [4.426, 1.811, 6.139], [4.299, 2.592, 7.562], [5.72, 2.302, 5.291], [7.266, 1.289, 23.135], [0.285, 2.262, 19.422], [2.013, 0.145, 23.554], [0.092, 7.355, 19.471], [3.765, 1.295, 23.135], [0.304, 0.77, 17.692], [9.153, -0.355, 18.034], [2.01, 5.399, 23.562], [0.262, 2.548, 21.556], [9.013, 7.838, 23.504], [5.869, 3.82, 19.885], [0.203, 8.621, 17.829], [3.591, 2.293, 19.403], [5.518, 0.145, 23.558], [6.056, 6.641, 19.069], [8.057, 8.234, 17.506], [1.997, 3.709, 19.893], [7.239, 1.943, 19.547], [9.162, 9.024, 19.899], [0.26, 5.074, 21.748], [3.761, 6.549, 23.132], [1.921, -0.444, 18.147], [9.014, 9.206, 22.026], [7.365, 5.096, 19.3], [9.436, 7.166, 16.405], [3.486, 0.833, 17.925], [9.308, 4.117, 16.902], [7.802, 5.386, 17.346], [9.011, 5.397, 23.565], [0.262, 1.292, 23.135], [5.514, 9.21, 22.029], [5.372, 8.938, 19.892], [5.513, 5.401, 23.562], [2.023, 8.894, 19.845], [3.664, 8.72, 17.758], [3.361, 3.35, 17.682], [7.265, -0.176, 21.737], [5.512, 2.587, 23.509], [9.014, 2.583, 23.518], [2.012, 9.212, 22.026], [2.01, 7.84, 23.498], [0.262, 7.8, 21.545], [7.264, 6.546, 23.134], [0.262, -0.173, 21.74], [9.012, 3.956, 22.043], [7.272, 2.546, 21.556], [5.509, 7.841, 23.504], [3.798, 5.985, 18.135], [3.764, 7.801, 21.546], [9.779, 8.626, 15.179], [2.056, 4.978, 18.076], [1.865, 6.406, 19.601], [7.724, 2.795, 17.752], [7.268, 8.215, 19.448], [8.88, 3.744, 19.889], [7.268, 7.796, 21.548], [3.762, 5.073, 21.749], [7.2, -0.132, 18.668], [3.766, -0.173, 21.742], [5.513, 3.961, 22.04], [2.015, 2.586, 23.51], [8.687, 6.564, 19.757], [9.131, 1.116, 19.574], [5.352, 1.313, 19.53], [0.261, 6.548, 23.132], [9.727, 5.395, 15.387], [3.698, 7.505, 19.394], [9.012, 0.14, 23.556], [-0.001, 5.974, 17.813], [7.265, 5.073, 21.748], [2.01, 3.959, 22.038], [3.765, 2.549, 21.553], [8.396, 0.245, 16.174], [7.388, 5.985, 11.908], [5.271, -0.261, 17.903], [3.316, 1.925, 16.067], [1.882, 2.93, 14.953], [7.651, 9.065, 14.963], [5.562, 6.52, 16.547], [8.069, 5.056, 14.139], [0.106, 0.474, 14.917], [3.748, 0.975, 14.088], [7.168, 1.915, 15.882], [1.901, 1.103, 19.686], [8.607, 3.157, 15.171], [2.186, -0.162, 15.999], [7.593, 6.922, 15.008], [3.839, 9.557, 15.091], [2.175, 5.37, 16.064], [5.341, 1.248, 16.246], [0.447, 3.406, 17.769]]}, "run_times": ["melt and quench of 2 cells with the learned potential PET-MAD, 64 runs (163 atoms): 2,027 to 4,912 s each on 4 vCPUs (AMD EPYC, Intel Xeon).", "r²SCAN relaxation, 127 runs (163 atoms): 136 to 1,043 s each on 16 vCPUs (AMD EPYC, Intel Xeon).", "HSE06 single point, 4 runs (163 atoms): 420 to 833 s each on 16 vCPUs (AMD EPYC, Intel Xeon)."]}